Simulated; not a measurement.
{"formula": "Cs2WF6", "space_group": "P-3m1", "property": "relaxed structure and formation energy", "method": {"name": "r²SCAN+U (U = 3 eV on W)", "program": "dft", "known_error": "On oxides and halides with a U in our tests, it missed measured formation enthalpies by 0.03 eV per atom and volumes by 1% on average. Its competing phases and elements may have used any of our builds. Put on one zero, their energies agreed within 0.13 meV per atom in nine of ten, but about one magnetic run in fifty ended in another state."}, "notes": ["A learned potential took the relaxation's first steps, and DFT finished it. No distortion of lower symmetry was looked for, except any that an order of spins or orbitals brings, so the crystal may be unstable against one.", "The values with spin–orbit coupling rest on a further run, with no atom moved and the spins started along c. All the others leave it out.", "The hull is built from a list of measured and predicted phases of these elements, in the same method. Most of those were relaxed by a learned potential and then loosely by DFT, which in a few left the potential's cell as it was.", "The energies of the metals with a U, and of O₂, F₂ and Cl₂, each have a shift that is fitted to measured formation enthalpies.", "In our tests on fluorides of Cr and Co, the method favoured the metal's higher valence by about 0.2 eV per metal atom, which bears on the energy above the hull.", "The formation energy is relative to bcc Cs, W's fitted energy and F₂'s fitted energy.", "The formation energy isn't corrected for spin–orbit coupling.", "The gap in r²SCAN+U may be too narrow, but a U on Mo or W can also open a gap in a crystal that is really a metal.", "The magnetic orders were compared without spin–orbit coupling, which is strong on W, and can change which is lowest.", "r²SCAN+U can choose the wrong magnetic order, or give one to a crystal that really has none."], "caution": "Some of these results are doubtful; see the notes after them.", "values": {"formation_energy_eV_per_atom": -2.988, "energy_above_hull_meV_per_atom": 0, "band_gap_eV": 2.27, "gap_is_direct": false, "least_direct_gap_eV": 2.32, "density_g_per_cm3": 5.44, "volume_Å3_per_atom": 19.13, "magnetic_order": "ferromagnetic", "kind_of_order_is_decided_in_this_method": false, "net_moment_μB_per_formula_unit": 2.0, "band_gap_with_spin_orbit_eV": 2.24, "dimensions_of_bonding": 3, "is_polar": false, "nearest_neighbours_Å": {"W–F": 1.98, "Cs–F": 3.13}, "neighbours": {"Cs": "12 F (3 at 3.13, 6 at 3.17 and 3 at 3.30 Å) [CsF₁₂ anticuboctahedron]", "W": "6 F at 1.98 Å [WF₆ octahedron]", "F": "1 W at 1.98 Å and 4 Cs (1 at 3.13, 2 at 3.17 and 1 at 3.30 Å)"}, "shortest_distances_of_other_pairs_Å": {"Cs–W": 3.93}, "lowest_mixture_of_other_formulas": [{"formula": "Cs2WF7", "space_group": "C2/c", "share_of_atoms": 0.635, "formation_energy_eV_per_atom": -3.002, "structure_is_from": "Alexandria"}, {"formula": "Cs3WF7", "space_group": "P4/mbm", "share_of_atoms": 0.349, "formation_energy_eV_per_atom": -2.962, "structure_is_by_analogy": true}, {"formula": "W", "share_of_atoms": 0.016}], "energy_above_that_mixture_meV_per_atom": -47}, "structure": {"cell": {"a": 6.288, "c": 5.029}, "sites": [["Cs", "2d", "1/3", "2/3", 0.2978], ["W", "1a", 0, 0, 0], ["F", "6i", 0.15, 0.85, 0.7765]], "relaxed_in": "r²SCAN+U (U = 3 eV on W)", "before_relaxation": {"source": "a calculated one, made by putting other elements into a structure from the Materials Project or the Crystallography Open Database and relaxing it with the learned potential PET-OMat", "space_group": "P-3m1", "cell": {"a": 6.428, "c": 5.186}, "sites": [["Cs", "2d", "1/3", "2/3", 0.3082], ["W", "1a", 0, 0, 0], ["F", "6i", 0.1521, 0.8479, 0.7857]]}}, "notes_on_the_results": {"notes": ["Another state ties with parallel spins, which are shown by convention.", "The lowest orders that were compared lie within 1 meV per magnetic atom of each other, so in this method the crystal would order only below about 10 K, if at all, unless other pairs of spins couple more strongly.", "Another structure of this formula, one built by analogy with a form of Cs₂CrF₆, in space group C2/m, lies 19 meV per atom above the crystal.", "The relaxed crystal is itself among the listed phases, one from our own calculations.", "The lowest calculated mixture of competing phases rests on the fitted energy of W, with which that metal's compounds are usually off by 0.1 eV for each of its atoms, and seldom by over 0.3. Alloys and other metal-rich compounds of W are left out in r²SCAN+U, and one of them might lower the mixture.", "The magnetic order is undecided, since the lowest states are too close to rank with confidence.", "Occupations of the d shells' natural orbitals, out of 1 for each spin, with U = 3 eV on W: W, majority 0.99 × 2, 0.27 × 2, 0.19 and minority 0.26 × 2, 0.16, 0.14 × 2.", "The electrons with a U may settle in several states, and this is the lowest that a search found in this cell.", "The band gap is indirect, from M to Γ. Both edges of the gap belong to the majority spin. The least direct gap within one spin lies at M."]}, "run_times": {"relaxation_and_ground_state": ["r²SCAN+U single point, 10 runs (spin-polarised): from 4 s (9 atoms, 36 k-points, light settings) to 19 s (9 atoms, 252 k-points) on 4 vCPUs (AMD EPYC), summing to 1.7 min.", "r²SCAN+U single point (18 atoms, 126 k-points, spin-polarised): 17 s on 16 vCPUs (AMD EPYC).", "r²SCAN+U search for the lowest filling of the orbitals, 2 runs (9 atoms, 18 k-points, spin-polarised, light settings): 4 to 16 s each on 4 vCPUs (AMD EPYC).", "r²SCAN+U relaxation (9 atoms, 80 k-points, spin-polarised, 5 steps): 17 s on 4 vCPUs (AMD EPYC).", "r²SCAN+U single point (9 atoms, 80 k-points, light settings): 5 s on 4 vCPUs (AMD EPYC).", "r²SCAN+U single point with band energies (9 atoms, 252 k-points, bands at 51 k-points, spin-polarised): 10 s on 16 vCPUs (AMD EPYC).", "r²SCAN+U single point with band energies, 2 runs (9 atoms, spin-polarised): 5 s (48 k-points, bands at 12 k-points) and 8 s (252 k-points, bands at 9 k-points) on 4 vCPUs (AMD EPYC).", "r²SCAN+U+SOC single point with band energies (9 atoms, 48 k-points, bands at 12 k-points): 13 s on 4 vCPUs (AMD EPYC).", "Together these used 19 vCPU-minutes."]}}